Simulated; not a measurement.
{"formula": "K3ErCl6", "space_group": "P2_1/c", "property": "Bader charges", "method": {"name": "r²SCAN+rVV10, with Bader's analysis of the density", "program": "our DFT code", "known_error": "In our tests on ten compounds of lanthanides with 4f in the core, our DFT code's charge on the lanthanide was 0.03 to 0.08 e higher than VASP's, and no other element's differed by more."}, "notes": ["A Bader charge is not an oxidation state: in a salt it's usually smaller, and in an alloy it also counts how the atoms share the space.", "Our own script averages the atoms' charges, and gives any maximum of the density on a bond between two like atoms of a non-metal or metalloid to those atoms.", "The remaining notes are on the crystal's structure and ground state.", "Er is calculated as trivalent, with its 4f electrons held in the core, so their moment and levels are left out. Its PAW file is pslibrary's, regenerated with an added f projector that was set by agreement with VASP.", "The gap in r²SCAN+rVV10 is usually too narrow, but the 4f levels that are left out, above all Pr's and Tb's, can really lie inside a wide gap, and make the real one narrower still."], "structure": {"cell": {"a": 12.921, "b": 7.667, "c": 12.316, "beta": 110.34}, "sites": [["K", "4e", 0.1099, 0.0454, 0.3745], ["K", "4e", 0.3146, 0.0524, 0.7668], ["K", "4e", 0.321, 0.5814, 0.6083], ["Er", "2a", 0, 0, 0], ["Er", "2d", 0.5, 0, 0.5], ["Cl", "4e", 0.1024, 0.0274, 0.8541], ["Cl", "4e", 0.1065, 0.7049, 0.0777], ["Cl", "4e", 0.1552, 0.1706, 0.1518], ["Cl", "4e", 0.3324, 0.6988, 0.8889], ["Cl", "4e", 0.3549, 0.2325, 0.5018], ["Cl", "4e", 0.4998, 0.6334, 0.1959]], "relaxed_in": "r²SCAN+rVV10", "starting_structure": "a measured one from the Crystallography Open Database"}, "values": {"mean_charges_e": {"K": 0.87, "Er": 2.12, "Cl": -0.79}, "mean_basin_volumes_Å3": {"K": 21.3, "Er": 14.0, "Cl": 34.1}}, "ground_state": {"method": "r²SCAN+rVV10", "program": "our DFT code", "energy_above_hull_meV_per_atom": 3, "magnetic_order_without_4f_moments": "none"}, "run_times": {"this_property": ["Our DFT code, r²SCAN+rVV10 single point with Bader charges (40 atoms, 36 k-points): 43 s on 16 vCPUs (AMD EPYC)."]}}